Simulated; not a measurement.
{"formula": "SrMg2Zn", "space_group": "P4/nmm", "property": "orbital make-up of the electronic states", "method": {"name": "r²SCAN, with Löwdin's projections of the states", "program": "our DFT code", "known_error": "In our tests on 61 crystals, our DFT code and VASP agreed within 0.05 eV on a centre and 1 point on a share nine times in ten, but another choice of orbitals often changes a share by 10 to 60% of itself, and typically moves a centre by 0.1 eV, or by 0.3 for an early metal's d and 0.7 for a metal's p."}, "notes": ["Our DFT code projects the states on free atoms' orbitals, made orthogonal by Löwdin's method, and our own script averages over energy, so counts and shares are approximate.", "A shell's centre is the mean energy of the middle 80% of its filled states, over all its element's atoms, and its marks are the means around their 10% and 90% points. Its count includes its share of the bonds, so a formally empty shell has one too.", "In our tests against measurement (in arXiv:1505.05245 and arXiv:2007.11150), r²SCAN put the d states of Zn and Cd 1.6 to 3.2 eV too high.", "Energies are from the Fermi level, and states are counted down to −17 eV. A shell may have gaps between its marks, so its centre is a mean and needn't be a level. Weight in a distant band can pull a mark far out, and the centre too.", "Densities of states are of both spins, and are converged to about 5%, except beside narrow peaks and in dips. Those at the Fermi level are averaged over about 0.1 eV, so beside a steep edge they take in its tail.", "The empty d shell of Sr is projected on for the shares, and not for the counts.", "The d shell of Sr is wide enough to take in part of the neighbours' states, so its weight at the Fermi level can be too high."], "caution": "Some of these results are doubtful; see the notes after them.", "values": {"filled_shells": {"Zn 3d": {"electrons_per_atom": 10.0, "centre_eV": -7.3, "lower_mark_eV": -7.4, "upper_mark_eV": -7.3}}, "states_at_the_fermi_level_per_eV_per_atom": 0.57, "mean_states_per_eV_per_atom_in_ranges_from_the_fermi_level": {"−1.5 to 0 eV": 0.48, "−0.3 to 0 eV": 0.55, "0 to 0.3 eV": 0.5, "0 to 1.5 eV": 0.58}, "shares_at_the_fermi_level_percent": {"Sr 4d": 35, "the rest": 65}, "states_at_the_fermi_level_per_eV_per_atom_of_its_element": {"Sr 4d": 0.8, "Zn 3d": 0.005}}, "structure": {"origin_choice": 2, "cell": {"a": 4.344, "c": 11.448}, "sites": [["Sr", "2c", 0.25, 0.25, 0.2596], ["Mg", "2a", 0.75, 0.25, 0], ["Mg", "2c", 0.25, 0.25, 0.5707], ["Zn", "2c", 0.25, 0.25, 0.8363]], "relaxed_in": "r²SCAN", "starting_structure": "a calculated one from the Alexandria database"}, "ground_state": {"method": "r²SCAN", "program": "our DFT code", "energy_above_hull_meV_per_atom": 53, "magnetic_order": "none"}, "notes_on_the_results": {"notes": ["Within 1.5 eV of the Fermi level the density of states, per eV and atom and averaged over about 0.1 eV, is highest (0.82) at +1.45 eV. Within 1.5 eV of the Fermi level it is lowest (0.27) at −1.35 eV.", "The rest of the states lies in shells that aren't named, such as most elements' outer s, or in no orbital, as between the atoms. At the Fermi level it is so large that the named shells are a poor description. Most metals' empty p shells aren't projected on, so their neighbours' counts and shares take in part of that weight.", "The remaining notes are on the crystal's structure and ground state.", "The crystal lies 53 meV per atom above another structure of this formula, one from Alexandria in space group Cmcm."]}, "run_times": {"this_property": ["Our DFT code, r²SCAN single point with density of states, 2 runs (8 atoms, 192 k-points, 1,350-point k-mesh for the density of states): 9 to 12 s each on 16 vCPUs (AMD EPYC).", "Of these, the runs added for the analysis of the shells (methods run: r²SCAN) used 3.2 vCPU-minutes.", "Of these, the runs added for the analysis of the Fermi level (methods run: r²SCAN) used 2.4 vCPU-minutes.", "A calculation may also rest on runs that weren't added for it."]}}